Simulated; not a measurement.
{"formula": "SrCaN2", "space_group": "C2/m", "property": "orbital make-up of the electronic states", "method": {"name": "r²SCAN, with Löwdin's projections of the states", "program": "our DFT code", "known_error": "In our tests on 61 crystals, our DFT code and VASP agreed within 0.05 eV on a centre and 1 point on a share nine times in ten, but another choice of orbitals often changes a share by 10 to 60% of itself, and typically moves a centre by 0.1 eV, or by 0.3 for an early metal's d and 0.7 for a metal's p."}, "notes": ["Our DFT code projects the states on free atoms' orbitals, made orthogonal by Löwdin's method, and our own script averages over energy, so counts and shares are approximate.", "A shell's centre is the mean energy of the middle 80% of its filled states, over all its element's atoms, and its marks are the means around their 10% and 90% points. Its count includes its share of the bonds, so a formally empty shell has one too.", "What a shell has below the lowest energy that is counted, as in the 2s bands of N, O and F, is left out, so its count can be short.", "Energies are from the valence-band top, and states are counted down to −12 eV. A shell may have gaps between its marks, so its centre is a mean and needn't be a level. Weight in a distant band can pull a mark far out, and the centre too.", "The shares of the highest filled and the lowest empty state are means over any states that are degenerate with them. Those within 0.3 eV can differ, since a flatter band nearby can outweigh that state.", "The rest of the states lies in shells that aren't named, such as most elements' outer s, or in no orbital, as between the atoms. Most metals' empty p shells aren't projected on, so their neighbours' counts and shares take in part of that weight.", "The empty d shells of Sr and Ca are projected on for the shares, and not for the counts.", "The d shells of Sr and Ca are wide enough to take in part of the neighbours' states, so their weight in the filled states can be too high.", "The remaining notes are on the crystal's structure and ground state.", "r²SCAN can choose the wrong magnetic order, or give one to a crystal that really has none."], "caution": "The crystal's structure or ground state is in some doubt; see the notes after the results.", "values": {"filled_shells": {"N 2p": {"electrons_per_atom": 4.3, "centre_eV": -2.39, "lower_mark_eV": -7.0, "upper_mark_eV": -0.4}}, "shares_within_0.3_eV_of_the_valence_band_top_percent": {"N 2p": 76, "Sr 4d": 10, "Ca 3d": 9, "the rest": 5}, "shares_within_0.3_eV_of_the_conduction_band_bottom_percent": {"N 2p": 41, "Sr 4d": 23, "Ca 3d": 15, "the rest": 21}, "shares_of_the_highest_filled_state_percent": {"N 2p": 82, "Sr 4d": 8, "Ca 3d": 6, "the rest": 4}, "shares_of_the_lowest_empty_state_percent": {"N 2p": 40, "Sr 4d": 16, "Ca 3d": 12, "the rest": 33}}, "structure": {"cell": {"a": 13.348, "b": 3.723, "c": 6.477, "beta": 99.13}, "sites": [["Sr", "4i", 0.1387, 0, 0.3964], ["Ca", "4i", 0.3334, 0, 0.1266], ["N", "4i", 0.2593, 0, 0.7623], ["N", "4i", 0.4736, 0, 0.4119]], "relaxed_in": "r²SCAN", "starting_structure": "a calculated one, made by putting other elements into a structure from the Materials Project or the Crystallography Open Database and relaxing it with the learned potential PET-OMat"}, "ground_state": {"method": "r²SCAN", "program": "our DFT code", "energy_above_hull_meV_per_atom": 5, "magnetic_order": "antiferromagnetic"}, "notes_on_the_results": {"notes": ["The remaining notes are on the crystal's structure and ground state.", "Where a spin is spread over several atoms, as here, the gap in r²SCAN was typically about half of HSE06's in our tests."]}, "run_times": {"this_property": ["Our DFT code, r²SCAN single point with density of states, 2 runs (16 atoms, 5×5×5 k-mesh, 9×9×9 k-mesh for the density of states, spin-polarised): 60 to 78 s each on 16 vCPUs (AMD EPYC).", "Of these, the runs added for the analysis of the shells (methods run: r²SCAN) used 16 vCPU-minutes.", "Of these, the runs added for the analysis of the band edges (methods run: r²SCAN) used 21 vCPU-minutes.", "A calculation may also rest on runs that weren't added for it."]}}